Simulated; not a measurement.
{"formula": "Mg4SnN4", "space_group": "P-1", "property": "Bader charges", "method": {"name": "r²SCAN, with Bader's analysis of the density", "program": "our DFT code", "known_error": "In our tests on over 100 crystals, our DFT code's and VASP's mean charges of an element differed by 0.01 e in the median, and by about 0.3 e at most, in perchlorates, where our DFT code's match a calculation with all the electrons."}, "notes": ["Sites are numbered by element in the order of the structure's list, and are given only where an element's atoms differ by 0.05 e or more.", "A Bader charge is not an oxidation state: in a salt it's usually smaller, and in an alloy it also counts how the atoms share the space.", "Our own script averages the atoms' charges, and gives any maximum of the density on a bond between two like atoms of a non-metal or metalloid to those atoms.", "The values leave out spin–orbit coupling.", "The remaining notes are on the crystal's structure and ground state.", "The gap in r²SCAN is typically 20 to 30% too narrow, by our tests."], "values": {"mean_charges_e": {"Mg": 1.69, "Sn": 1.85, "N": -2.15}, "charges_of_unlike_sites_e": {"N1": -2.21, "N2": -2.19, "N3": -2.01, "N4": -2.2}, "mean_basin_volumes_Å3": {"Mg": 5.4, "Sn": 14.5, "N": 19.3}}, "structure": {"cell": {"a": 5.537, "b": 5.578, "c": 8.358, "alpha": 70.9, "beta": 83.19, "gamma": 68.42}, "sites": [["Mg", "2i", 0.2235, 0.3318, 0.2826], ["Mg", "2i", 0.2361, 0.5594, 0.9271], ["Mg", "2i", 0.2396, 0.989, 0.0808], ["Mg", "2i", 0.2525, 0.7436, 0.5012], ["Sn", "2i", 0.229, 0.1166, 0.7173], ["N", "2i", 0.0024, 0.0922, 0.3038], ["N", "2i", 0.0074, 0.3116, 0.8849], ["N", "2i", 0.3457, 0.3399, 0.5016], ["N", "2i", 0.4973, 0.8, 0.8975]], "relaxed_in": "r²SCAN", "starting_structure": "a calculated one from the Alexandria database"}, "ground_state": {"method": "r²SCAN", "program": "our DFT code", "energy_above_hull_meV_per_atom": 61, "magnetic_order": "none"}, "run_times": {"this_property": ["Our DFT code, r²SCAN single point with Bader charges (18 atoms, 196 k-points): 14 s on 16 vCPUs (AMD EPYC)."]}}